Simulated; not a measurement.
{"formula": "Ca2MnSnCl8", "space_group": "P2/m", "property": "band gap", "method": {"name": "HSE06, without phonons or spin–orbit coupling, but for the values that name the coupling", "program": "dft"}, "notes": ["Whether the gap is direct is judged in the zone of the magnetic cell, which is twice as large as the crystal's primitive cell and folds its bands.", "Excitations within a partly filled d shell can absorb light far below this gap.", "That is with the moments along c, and is only an estimate, since a magnet's band edges may be other states in the two methods.", "The remaining notes are on the crystal's structure and ground state.", "r²SCAN+U+rVV10 can choose the wrong magnetic order, or give one to a crystal that really has none."], "structure": {"cell": {"a": 6.098, "b": 8.199, "c": 6.391, "beta": 90.14}, "sites": [["Ca", "2i", 0, 0.2407, 0], ["Mn", "1g", 0.5, 0, 0.5], ["Sn", "1h", 0.5, 0.5, 0.5], ["Cl", "2m", 0.25, 0, 0.8277], ["Cl", "2n", 0.2351, 0.5, 0.8561], ["Cl", "4o", 0.2656, 0.2259, 0.3453]], "relaxed_in": "r²SCAN+U+rVV10 (U = 1.7 eV on Mn)", "starting_structure": "a calculated one from the Alexandria database"}, "values": {"band_gap_eV": 4.15, "gap_type": "indirect", "least_direct_gap_eV": 4.19, "band_gap_with_spin_orbit_eV": 4.08, "sizes_of_the_largest_moments_within_atomic_spheres_μB": {"Mn": 4.51}}, "ground_state": {"method": "r²SCAN+U+rVV10", "program": "dft", "energy_above_hull_meV_per_atom": 36, "band_gap_eV": 3.51, "band_gap_with_spin_orbit_eV": 3.45, "magnetic_order": "antiferromagnetic"}, "notes_on_the_results": {"notes": ["The gap with spin–orbit coupling is HSE06's, less the 0.07 eV that the coupling takes from the gap in r²SCAN+U+rVV10 on this structure."], "on_the_method": {"known_error": "We have no test on such salts of divalent manganese, and in our tests on ten ionic halides without moments, to which it gave 4 to 6 eV, HSE06 was 1.1 to 2.6 eV narrower than the measured band gap."}}, "run_times": {"this_property": ["HSE06 single point with band energies (24 atoms, 12 k-points, bands at 5 k-points, spin-polarised): 36 s on 16 vCPUs (AMD EPYC)."]}}